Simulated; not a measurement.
{"formula": "Na2Bi2US6", "space_group": "C2/m", "property": "refractive index and optical absorption", "method": {"name": "r²SCAN+rVV10 by independent particles, moved to HSE06's gap, without excitons, local fields, phonons or spin–orbit coupling", "program": "dft", "known_error": "We have no test on magnets, and in our tests on 54 other crystals with direct gaps over 1.2 eV, it missed the refractive index measured below the gap by 3% on average."}, "notes": ["Spin–orbit coupling, which is left out, splits a partly filled f shell, and may change the gap and this spectrum markedly.", "The onsets share the error of HSE06's gap. We have no test on such magnets, and in our tests on four magnetic dioxides of actinides HSE06 missed the measured gap by 0.3 eV on average.", "The remaining notes are on the crystal's structure and ground state.", "A partly filled 5f shell has several states in r²SCAN, and a calculation can end in one that is up to 0.1 eV per atom above the lowest, with another gap and another ranking of the magnetic orders.", "The ground state's moments on uranium are the spins alone, without the orbital moments that spin–orbit coupling brings. The real moments on uranium, and their order, may be quite different, or they may vanish.", "r²SCAN puts the filled 5f levels of uranium too high and the empty ones too low, so the real gap may be much wider than r²SCAN's.", "The ground state's two gaps alone don't show whether spin–orbit coupling has inverted the bands.", "With spin–orbit coupling a gap in r²SCAN+rVV10 is usually too narrow, unless the bands are inverted, so it needn't be nearer the real one than the gap without.", "r²SCAN+rVV10 can choose the wrong magnetic order, or give one to a crystal that really has none."], "caution": "Some of these results are doubtful; see the notes after them.", "structure": {"cell": {"a": 7.041, "b": 12.04, "c": 7.002, "beta": 109.86}, "sites": [["Na", "4g", 0, 0.1714, 0], ["Bi", "4h", 0, 0.3314, 0.5], ["U", "2c", 0, 0, 0.5], ["S", "4i", 0.2347, 0, 0.2688], ["S", "8j", 0.2407, 0.1644, 0.733]], "relaxed_in": "r²SCAN+rVV10", "starting_structure": "a calculated one from the Alexandria database"}, "values": {"refractive_index_at_long_wavelengths": 2.48, "electronic_permittivity": 6.17, "refractive_index_at_589_nm": 2.62, "refractive_index_at_589_nm_by_polarisation": {"perpendicular to the ab plane": 2.4, "along b": 2.69, "along a": 2.75}, "birefringence_at_long_wavelengths": 0.283, "birefringence_at_589_nm": 0.344, "abbe_number": null, "onset_of_direct_absorption_at_1_per_μm_eV": 2.66, "onset_above_band_gap_eV": 0.11, "onset_of_direct_absorption_at_10_per_μm_eV": 4.32, "direct_absorption_at_589_nm_per_μm": 0, "efficiency_of_an_ideal_solar_cell_0.5_μm_thick_by_direct_absorption_percent": 4.5}, "ground_state": {"method": "r²SCAN+rVV10", "program": "dft", "energy_above_hull_meV_per_atom": 24, "magnetic_order": "antiferromagnetic"}, "notes_on_the_results": {"notes": ["Every transition is moved up by 1.50 eV, which makes the least direct gap 2.56 eV, as in HSE06. That is also its band gap.", "The transition across r²SCAN+rVV10's least direct gap is forbidden or nearly so: its Kane energy 2|p|²/m is under 0.01 eV. The first transition at that point whose mean Kane energy is 1 eV or more lies 2.22 eV higher.", "Some polarisation reaches 1 per μm at 2.64 eV, and each has done so by 3.18 eV. But they don't all reach it at once until 3.58 eV.", "Up to 10 eV, the mean ε₂, smoothed by 0.1 eV, has peaks of 15 at 5.5 eV and 5.5 at 9.4 eV.", "The mean index rises by 0.1186 from 656 to 486 nm, for an Abbe number of 13.6, which doesn't count, since the crystal absorbs at or near those wavelengths.", "Sunlight (AM1.5G) offers 5.5 mA/cm² above the band gap of 2.56 eV, of which a film 500 nm thick on a mirror, with no reflection at its front, absorbs 2.2. With only the radiative loss of a perfect absorber with that gap, a film's efficiency would be 4.5%. That is as uncertain as the absorption near the edge.", "The shift exceeds the gap that it corrects, so the strength of the absorption near the edge is uncertain. Where that absorption is strong, the index is uncertain too, even at long wavelengths. In a magnet one shift for all transitions is crude, and those within an ion's own shell, which colour many such crystals, are missing. With Bi and uranium, spin–orbit coupling could lower the edge by anything from almost nothing to about 1.2 eV, and no value from this spectrum is corrected for that. If p, d or f levels of Bi and uranium form a band edge, spin–orbit coupling mixes them, which can brighten a weak or forbidden transition, though not one that parity forbids, and can shrink the spread between polarisations. r²SCAN+rVV10 misplaces the f levels of uranium, so the transitions from or to them are unreliable."]}, "run_times": {"this_property": ["HSE06 single point with band energies, 2 runs (22 atoms, 12 k-points, bands at 7 k-points, spin-polarised): 27 to 42 min each on 16 vCPUs.", "PBEsol+U single point, with its SCF unconverged (22 atoms, 4 k-points, spin-polarised): 67 s on 4 vCPUs (Intel Xeon).", "PBEsol+U single point, 2 runs (22 atoms, 4 k-points, spin-polarised): 21 s to 2.1 min each on 4 vCPUs (Intel Xeon).", "PBEsol+U search for the lowest filling of the orbitals (22 atoms, 4 k-points, spin-polarised, light settings): 9.5 min on 4 vCPUs (Intel Xeon).", "r²SCAN+rVV10 single point with independent-particle optics, 2 runs (22 atoms, 80 k-points, spin-polarised): 86 s (1 k-point for the optics, 57 empty bands) and 26 min (125 empty bands, k·p interpolation between the k-points) on 16 vCPUs (AMD EPYC).", "Together these used 27 vCPU-hours."]}}